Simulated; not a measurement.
{"formula": "C11H9NO2", "space_group": "P-1", "property": "band gap under pressure", "method": {"name": "r²SCAN+rVV10, from cells of slightly less and more volume with the shape and atoms relaxed, at 0 K", "program": "dft", "known_error": "In our tests of r²SCAN on nine mostly stiff crystals without moments, the gap's dE/d ln V was on average 1.0 eV from the measured one and its dE/dP 7 meV per GPa, though a soft crystal's error per GPa can be many times that."}, "notes": ["Its molecules, chains or layers are only weakly bound to one another, so the modulus, and any slope per GPa, is rough."], "caution": "The crystal's structure or ground state is in some doubt; see the notes after the results.", "values": {"gap_slope_with_pressure_meV_per_GPa": -181, "gap_slope_with_log_volume_eV": 2.27, "least_direct_gap_slope_with_log_volume_eV": 1.89, "hydrostatic_bulk_modulus_GPa": 12.6}, "structure": {"cell": {"a": 5.803, "b": 7.298, "c": 10.466, "alpha": 100.73, "beta": 97.68, "gamma": 100.92}, "sites": [["C", "2i", -0.0333, 0.1206, 0.1697], ["C", "2i", -0.0175, 0.0729, 0.293], ["C", "2i", 0.0726, 0.6414, 0.245], ["C", "2i", 0.1646, 0.2279, 0.1353], ["C", "2i", 0.1938, 0.1342, 0.383], ["C", "2i", 0.3178, 0.6962, 0.4353], ["C", "2i", 0.32, 0.7258, 0.2355], ["C", "2i", 0.3758, 0.6902, 0.5637], ["C", "2i", 0.3944, 0.7648, 0.1123], ["C", "2i", 0.3783, 0.2865, 0.2241], ["C", "2i", 0.3961, 0.2421, 0.3499], ["H", "2i", 0.1717, 1.0128, 0.6814], ["H", "2i", 0.2, 0.926, 0.8994], ["H", "2i", 0.151, 0.2672, 0.04], ["H", "2i", 0.2059, 0.0989, 0.4793], ["H", "2i", 0.2303, 0.6225, 0.6059], ["H", "2i", 0.2827, 0.6619, 0.027], ["H", "2i", 0.3723, 0.9078, 0.1027], ["H", "2i", 0.419, 0.241, 0.8859], ["H", "2i", 0.466, 0.6296, 0.8016], ["O", "2i", 0.0816, 0.6249, 0.3736], ["O", "2i", 0.1087, 0.4081, 0.8361], ["N", "2i", 0.4576, 0.7571, 0.3497]], "relaxed_in": "r²SCAN+rVV10", "starting_structure": "a measured one from the Crystallography Open Database"}, "ground_state": {"method": "r²SCAN+rVV10", "program": "dft", "energy_above_hull_meV_per_atom": 225, "band_gap_eV": 1.84, "magnetic_order": "none"}, "notes_on_the_results": {"notes": ["With 2% less and more volume (steps of 0.02 in ln V), and the shape and atoms relaxed, the pressure changes by +0.27 and −0.23 GPa, which is a bulk modulus of 12.6 GPa. Each 1% of volume changes a by 0.29%, b by 0.38% and c by 0.39%, and the angles too.", "The r²SCAN+rVV10 gap changes by −48 meV when squeezed and by +43 meV when stretched, so dE/d ln V is 2.27 eV and dE/dP is −180.8 meV per GPa.", "The least direct gap changes by −40 meV when squeezed and by +36 meV when stretched, so its dE/d ln V is 1.89 eV and its dE/dP is −150.8 meV per GPa.", "The remaining notes are on the crystal's structure and ground state.", "Its volume ends 7% smaller than in the measured structure from which it began. The calculation leaves out thermal and zero-point expansion.", "In our tests on crystals of molecules, so narrow a gap in r²SCAN+rVV10 was typically 25 to 40% narrower than HSE06's, which may itself be too narrow."]}, "run_times": {"this_property": ["r²SCAN+rVV10 relaxation in a fixed cell, 11 runs (46 atoms, 105 k-points): from 28 s (1 step) to 3.1 min (9 steps) on 16 vCPUs (Intel Xeon), summing to 13 min.", "r²SCAN+rVV10 single point with band energies, 3 runs (46 atoms, 24 k-points): from 14 s (bands at 31 k-points) to 25 s (bands at 79 k-points) on 16 vCPUs (Intel Xeon), summing to 54 s.", "Together these used 3.7 vCPU-hours."]}}